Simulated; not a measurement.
{"title": "SnH₃* + H* → SnH₂* + H₂(g), at the two atoms of one dimer (Si–SnH₃ and Si–H) on otherwise H-covered Si(001)-2×1", "sort": "elimination from an adsorbed fragment", "process": "epitaxy on Si from the vapour, or its doping, pretreatment or contamination", "equation": "SnH₃* + H* → SnH₂* + H₂(g)", "surface": "H-covered Si(001)-2×1: rows of dimers, eight to a cell. Each dangling bond bears H, except at the reacting site. The site is the two atoms of one dimer (Si and Si), of which the first bears SnH₃ and the second H. In the equation, * marks a group on the surface.", "series": [{"series": "elimination from an adsorbed fragment, as the reaction changes (crystal: Si; face: (001)-2×1; cover of the other sites: H; site: the two atoms of one dimer)", "what_changes": "the reaction", "here": "SnH₃* + H* → SnH₂* + H₂(g), at the two atoms of one dimer (Si–SnH₃ and Si–H)"}, {"series": "elimination from an adsorbed fragment, as the crystal changes (reaction: SnH₃* + H* → SnH₂* + H₂(g); face: (001)-2×1; cover of the other sites: H; site: the two atoms of one dimer)", "what_changes": "the crystal", "here": "Si, at the two atoms of one dimer (Si–SnH₃ and Si–H)"}, {"series": "elimination from an adsorbed fragment, as the face changes (reaction: SnH₃* + H* → SnH₂* + H₂(g); crystal: Si; cover of the other sites: H)", "what_changes": "the face", "here": "(001)-2×1, at the two atoms of one dimer (Si–SnH₃ and Si–H)"}, {"series": "elimination from an adsorbed fragment, as the site changes (reaction: SnH₃* + H* → SnH₂* + H₂(g); crystal: Si; face: (001)-2×1; cover of the other sites: H)", "what_changes": "the site", "here": "at the two atoms of one dimer (Si–SnH₃ and Si–H)"}, {"series": "elimination from an adsorbed fragment, as the site's atoms change (reaction: SnH₃* + H* → SnH₂* + H₂(g); crystal: Si; face: (001)-2×1; cover of the other sites: H; site: the two atoms of one dimer)", "what_changes": "the site's atoms", "here": "at the two atoms of one dimer (Si–SnH₃ and Si–H)"}], "method": {"slab": "The slab has 7 atomic layers, and was built at the bulk's r²SCAN+rVV10 lattice constants. Its lowest two layers are held, as is the underside's ending of H. The top's reconstruction and cover were chosen, and weren't tested against others. For this record DFT relaxed all but the 64 held atoms of the slab's 163 (SnSi₁₁₂H₅₀), in a periodic cell of 15.37 by 15.37 Å at 90° (2.36 nm²) that is 25 Å high. Any DFT that went into making the slab beforehand, as for its lattice constants, was done in our DFT code, another plane-wave PAW code.", "dft": "Plane-wave PAW DFT in VASP 6.6.1, with a cutoff of 500 eV, the single k-point (0.25, 0.25), Gaussian smearing of 0.02 eV and a dipole correction. Each gas is one molecule in a box, at the same cutoff. The PAW datasets are VASP's H_GW, Si and Sn_d, whose projectors are applied in real space on slabs. Structures were converged on r²SCAN+rVV10's own forces, to 0.03 eV/Å unless a doubt says otherwise, by our optimiser, in which a learned potential only chooses the next point. Each energy is then a single point from a fresh start, with its total moment held at a whole number. Where a closed shell on a slab had orbitals that polarise easily, or a narrow gap, a start with opposed moments was tried too, and a triplet if that won, if the gap was narrow or, in r²SCAN+rVV10, if one atom had filled and empty levels close together. A molecule with a small gap was tried at other total moments. Other methods began from r²SCAN+rVV10's moments, and on a slab kept an open shell's total. The lowest state is given, and that search can miss a lower one. The values in HSE06-D3(BJ), rev-vdW-DF2 and RPBE are such single points on r²SCAN+rVV10's structures, and not those methods' own minima or saddles. RPBE has no dispersion term, so can put a state that dispersion binds, as it does a large adsorbed molecule, far too high. Short launches in RPBE start each run, seed its spins, and print the charges of r²SCAN+rVV10's orbitals, which they then hold still. Their energies and forces, of which VASP can warn, aren't used.", "search": "Paths were searched with the potential PET-MAD (PET-MAD-S 1.6, learned from r²SCAN without spin), with D3(BJ) added. From 6 choices of reacting atoms it relaxed 95 poses with the bonds half made, tried to climb from 4 of them to saddles, and drove the bonds from 10 other starts, and found 10 paths, repeats included. The choices were of these sorts: the group's H leaves with the other site's H; the group's H leaves with the other site's H, and its Sn atom bonds to that site. One of the lowest paths was then tried in DFT. Each saddle has a negative curvature in DFT, and was followed down on both sides. A lower path, or another reaction altogether, may exist.", "zero_point_terms": "They are harmonic, from the vibrations of 9 atoms at and around the reacting bonds, with all the others held. Each is for r²SCAN+rVV10's own states, and needn't suit a method whose value is between others. DFT's are from central differences of 0.03 Å, which soften the turning of an X–H, so that a free H₂'s or HF's reads up to about 200i cm⁻¹. "}, "known_errors": ["This sort of step hasn't been checked against measurements. Where 17 of our saddles' energies from the gas were set against experiments, mostly for small molecules on silicon and metals, r²SCAN+rVV10 was off by 0.38 eV on average (70% of their mean size), and too low in 16. On the same structures the error was 0.30 eV (55%) in rev-vdW-DF2, 0.28 eV (51%) in RPBE. These checks, and any counts of repeated searches, are from calculations in our DFT code, another code. On our DFT code's structures for 81 cases, VASP's barriers and energies differed from that code's by a mean 0.016 eV in r²SCAN+rVV10 (1.4% of their mean size), by 0.009 eV or less in HSE06-D3(BJ) and RPBE (under 1%), and by 0.031 eV in rev-vdW-DF2 (3%). In the 38 quickest of 64 cases that were repeated whole, r²SCAN+rVV10's values differed by a median 0.013 eV (1%). But three of those searches ended with another path or site, and had values up to fourfold, or 1.5 eV, apart.", "In 94 random steps of this kind, a second search with two to four times the tries found a path more than 0.1 eV lower, or one with no barrier, in 6, where barriers averaged 1.0 eV. Six slower ones hadn't ended, and neither search can find a mechanism that wasn't among its routes.", "In our DFT code, a finer k-mesh moved barriers and reaction energies by under 0.01 eV on average (under 1%), and by 0.17 eV at most.", "Energies are electronic ones, extrapolated to no smearing, with no zero-point, thermal or entropy terms and no spin–orbit coupling. They hold for this slab and coverage, and the slab's size wasn't varied for this case."], "doubts": ["Some of these results are doubtful; see the notes after them."], "reacting_bonds": {"site_and_mechanism": "the group's H leaves with the other site's H", "bonds_to_form": ["H161–H159"], "bonds_to_break": ["Sn160–H161", "Si12–H159"]}, "outcome": "One saddle was found on the path.", "values": [{"quantity": "barrier", "definition": "The energy of the saddle less that of the surface before the step.", "eV": {"r²SCAN+rVV10": 2.08, "HSE06-D3(BJ)": 2.08, "rev-vdW-DF2": 1.89, "RPBE": 1.93}, "agreement": "The slab's 3 methods with dispersion span 0.19 eV, or 9% of r²SCAN+rVV10's value.", "zero_point_term_to_add_eV": {"r²SCAN+rVV10": -0.1}}, {"quantity": "reverse barrier", "definition": "The energy of the saddle less that of the path's end.", "eV": {"r²SCAN+rVV10": 0.09, "HSE06-D3(BJ)": 0.07, "rev-vdW-DF2": -0.02, "RPBE": 0.06}, "agreement": "The slab's 3 methods with dispersion lie on both sides of zero, and span 0.11 eV.", "zero_point_term_to_add_eV": {"r²SCAN+rVV10": 0.03}}, {"quantity": "largest rise", "definition": "Each method's own largest rise from one state to a later one, between the reactants and the products, among the states that it calculated. In r²SCAN+rVV10 it's from the surface before the step to the saddle.", "eV": {"r²SCAN+rVV10": 2.08, "HSE06-D3(BJ)": 2.08, "rev-vdW-DF2": 1.96, "RPBE": 1.93}, "agreement": "The slab's 3 methods with dispersion span 0.12 eV, or 6% of r²SCAN+rVV10's value.", "zero_point_term_to_add_eV": {"r²SCAN+rVV10": -0.1}}, {"quantity": "reaction energy", "definition": "The energy of the products apart less that of the surface before the step. It's negative where the step releases energy. The surface after was relaxed from this path's end, and may not be in its lowest form.", "eV": {"r²SCAN+rVV10": 2.01, "HSE06-D3(BJ)": 2.06, "rev-vdW-DF2": 1.96, "RPBE": 1.87}, "agreement": "The slab's 3 methods with dispersion agree on the sign, and span 0.10 eV, or 5% of r²SCAN+rVV10's value. RPBE, without dispersion, has the same sign as r²SCAN+rVV10.", "zero_point_term_to_add_eV": {"r²SCAN+rVV10": -0.15}}, {"quantity": "reaction energy to the lowest product found", "definition": "The same equation's energy, to the lowest product of a separate search over sites and conformers, which a learned potential proposed and DFT relaxed. No path to that product was calculated. This case's series take this value. Its route or site, before it relaxed: the group's H leaves with the other site's H, and its Sn atom bonds to that site. In it Si12 is bonded to Si24, Si28, Si11 and Sn160; Sn160 is bonded to H163, H161, Si11 and Si12.", "eV": {"r²SCAN+rVV10": 1.06, "HSE06-D3(BJ)": 1.13, "rev-vdW-DF2": 0.97, "RPBE": 0.9}, "agreement": "The slab's 3 methods with dispersion agree on the sign, and span 0.16 eV, or 15% of r²SCAN+rVV10's value. RPBE, without dispersion, has the same sign as r²SCAN+rVV10."}, {"quantity": "reaction energy before anything leaves", "definition": "The energy of the path's end less that of the surface before the step.", "eV": {"r²SCAN+rVV10": 1.99, "HSE06-D3(BJ)": 2.01, "rev-vdW-DF2": 1.91, "RPBE": 1.87}, "agreement": "The slab's 3 methods with dispersion agree on the sign, and span 0.10 eV, or 5% of r²SCAN+rVV10's value. RPBE, without dispersion, has the same sign as r²SCAN+rVV10.", "zero_point_term_to_add_eV": {"r²SCAN+rVV10": -0.13}}, {"quantity": "desorption energy of what leaves", "definition": "The energy of the products apart less that of the path's end. It includes the surface's relaxation afterwards, and no barrier to it was searched for.", "eV": {"r²SCAN+rVV10": 0.03, "HSE06-D3(BJ)": 0.05, "rev-vdW-DF2": 0.05, "RPBE": 0.0}, "agreement": "The slab's 3 methods with dispersion agree on the sign, and span 0.02 eV.", "zero_point_term_to_add_eV": {"r²SCAN+rVV10": -0.02}}], "rate_constants": {"about": "log₁₀ of rates in s⁻¹ over one saddle at one site, by harmonic transition-state theory. Each takes its method's energies, and r²SCAN+rVV10's quantum vibrations of the atoms that the zero-point terms cover, with those under 50 cm⁻¹ raised to that. The spread is that of the methods with dispersion. It isn't the whole error, since tunnelling, other paths, anharmonic motion and the other atoms' entropy are left out. None is given where a barrier is too low for the theory, or from a molecule that the method binds by under 3kT. They haven't been checked against measurements, and aren't rates of growth or etching.", "tables": [{"of": "From the surface before the step over the saddle.", "rates": [{"celsius": 400, "log10_per_second": {"r²SCAN+rVV10": -1.1, "HSE06-D3(BJ)": -1.2, "rev-vdW-DF2": 0.3, "RPBE": 0.0}, "spread_in_decades": 1.5}, {"celsius": 600, "log10_per_second": {"r²SCAN+rVV10": 2.4, "HSE06-D3(BJ)": 2.4, "rev-vdW-DF2": 3.5, "RPBE": 3.3}, "spread_in_decades": 1.1}, {"celsius": 800, "log10_per_second": {"r²SCAN+rVV10": 4.7, "HSE06-D3(BJ)": 4.6, "rev-vdW-DF2": 5.6, "RPBE": 5.4}, "spread_in_decades": 1.0}, {"celsius": 1000, "log10_per_second": {"r²SCAN+rVV10": 6.2, "HSE06-D3(BJ)": 6.2, "rev-vdW-DF2": 7.0, "RPBE": 6.8}, "spread_in_decades": 0.8}]}]}, "notes": ["In rev-vdW-DF2 the atoms' moments differ much from r²SCAN+rVV10's in the saddle.", "HSE06-D3(BJ)'s exact exchange is on VASP's coarser grid (PRECFOCK = Fast). "], "states": {"about": "All of these are r²SCAN+rVV10's, unless a key names another method. An atom's number is its place in the cell, and a bonded neighbour is any atom within about 1.3 times the sum of the covalent radii, which at a saddle can be a mere contact. Energies count from the surface before the step, with any arriving gas far away. An imaginary wavenumber is from DFT's curvature along a direction that the optimiser's model gave, so its size is roughly a lower limit. Stiff vibrations are the harmonic ones above 1300 cm⁻¹, of the atoms around the reacting bonds alone. An atom's moment is that within its Voronoi cell. A slab's gap and edges are those of the whole thin slab at its k-points, surface states and underside included, so they aren't the material's own. Those points omit Γ, so they can overstate even the slab's gap, and serve only to compare states. Where a molecule has no bound empty level, its LUMO is a state of its box. The dipole is the whole cell's, and is positive where its positive end is on top. Bader's charges are left out where their basins were doubtful, and on a slab with covalent bonds between like atoms, where their signs can mislead. Hirshfeld's are on another scale, and are usually several times smaller. ", "in_order": [{"state": "the surface before the step", "is": "a minimum", "energy_eV": 0.0, "lengths_Å": {"H161–H159": 5.51, "Sn160–H161": 1.71, "Si12–H159": 1.49}, "stiff_vibrations_per_cm": [1899, 1907, 1913, 2148], "bonded_neighbours_Å": {"Si12": "H159 1.49, Si24 2.35, Si28 2.35, Si11 2.40", "H159": "Si12 1.49", "Sn160": "H161 1.71, H163 1.71, H162 1.71, Si11 2.57", "H161": "Sn160 1.71"}, "hirshfeld_charges_e": {"Si12": 0.07, "H159": -0.07, "Sn160": 0.28, "H161": -0.09}, "gap_eV": {"r²SCAN+rVV10": 1.98, "HSE06-D3(BJ)": 2.41}, "band_edges_from_the_vacuum_eV": {"r²SCAN+rVV10": {"highest_filled": -5.41, "lowest_empty": -3.43}, "HSE06-D3(BJ)": {"highest_filled": -5.65, "lowest_empty": -3.25}}, "dipole_e_Å": 0.18}, {"state": "the path's start", "is": "a minimum", "energy_eV": -0.01, "lengths_Å": {"H161–H159": 3.61, "Sn160–H161": 1.71, "Si12–H159": 1.49}}, {"state": "the saddle", "is": "a saddle", "energy_eV": 2.08, "lengths_Å": {"H161–H159": 0.79, "Sn160–H161": 2.6, "Si12–H159": 2.36}, "angles_deg": {"Sn160–H161–H159": 129, "Si12–H159–H161": 136}, "imaginary_wavenumber_per_cm": 268, "stiff_vibrations_per_cm": [1817, 1845, 3447], "bonded_neighbours_Å": {"Si12": "Si28 2.35, Si24 2.35, Si11 2.39", "H159": "H161 0.79", "Sn160": "H163 1.73, H162 1.73, Si11 2.58", "H161": "H159 0.79"}, "hirshfeld_charges_e": {"Si12": 0.04, "H159": -0.04, "Sn160": 0.24, "H161": -0.04}, "moments_muB": {"cell": 0.0, "Si12": -0.43, "Sn160": 0.41}, "gap_eV": {"r²SCAN+rVV10": 1.21, "HSE06-D3(BJ)": 1.54}, "dipole_e_Å": 0.2}, {"state": "the path's end", "is": "a minimum", "energy_eV": 1.99, "lengths_Å": {"H161–H159": 0.75, "Sn160–H161": 3.84, "Si12–H159": 3.43}, "stiff_vibrations_per_cm": [1800, 1828, 4339], "bonded_neighbours_Å": {"Si12": "Si24 2.35, Si28 2.35, Si11 2.40", "H159": "H161 0.75", "Sn160": "H163 1.73, H162 1.73, Si11 2.58", "H161": "H159 0.75"}, "hirshfeld_charges_e": {"Si12": 0.03, "H159": -0.01, "Sn160": 0.21, "H161": -0.01}, "moments_muB": {"cell": 0.0, "Si12": -0.62, "Sn160": 0.58}, "gap_eV": {"r²SCAN+rVV10": 1.23, "HSE06-D3(BJ)": 1.56}, "dipole_e_Å": 0.21}, {"state": "the surface after the step", "is": "a minimum", "stiff_vibrations_per_cm": [1802, 1830], "bonded_neighbours_Å": {"Si12": "Si28 2.35, Si24 2.35, Si11 2.40", "Sn160": "H162 1.73, H163 1.73, Si11 2.58"}, "hirshfeld_charges_e": {"Si12": 0.01, "Sn160": 0.2}, "moments_muB": {"cell": 0.0, "Si12": -0.67, "Sn160": 0.62}, "gap_eV": {"r²SCAN+rVV10": 1.23, "HSE06-D3(BJ)": 1.57}, "band_edges_from_the_vacuum_eV": {"r²SCAN+rVV10": {"highest_filled": -5.14, "lowest_empty": -3.91}, "HSE06-D3(BJ)": {"highest_filled": -5.33, "lowest_empty": -3.76}}, "dipole_e_Å": 0.2}, {"state": "the leaving gas", "is": "a molecule of H₂", "lengths_Å": {"H161–H159": 0.74}, "stiff_vibrations_per_cm": [4380], "bonded_neighbours_Å": {"H159": "H161 0.74", "H161": "H159 0.74"}, "hirshfeld_charges_e": {"H159": 0.0, "H161": 0.0}, "homo_lumo_gap_eV": {"r²SCAN+rVV10": 10.86, "HSE06-D3(BJ)": 11.46}}]}, "structures": {"about": "Positions in Å of the reacting groups and the atoms that hold them, with the vacuum along +z. The slab is periodic in its plane, so two bonded atoms may be printed a cell apart. The minima and saddles are r²SCAN+rVV10's.", "the path's start": "Si11 8.38 7.69 14.98; Si12 10.79 7.69 14.98; Si24 11.41 5.76 13.76; Si28 11.42 9.61 13.76; H159 11.32 7.69 16.37; Sn160 7.28 7.67 17.31; H161 8.45 7.70 18.57; H162 6.26 9.03 17.50; H163 6.33 6.26 17.49", "the saddle": "Si11 8.38 7.69 14.96; Si12 10.77 7.69 14.93; Si24 11.42 5.76 13.77; Si28 11.42 9.62 13.77; H159 10.56 7.72 17.28; Sn160 7.40 7.71 17.34; H161 9.96 7.73 17.79; H162 6.38 9.08 17.61; H163 6.43 6.31 17.65", "the path's end": "Si11 8.39 7.69 14.97; Si12 10.78 7.69 14.93; Si24 11.43 5.76 13.76; Si28 11.43 9.62 13.76; H159 11.01 7.59 18.35; Sn160 7.06 7.70 17.18; H161 10.49 7.58 18.89; H162 6.00 9.07 17.16; H163 6.01 6.31 17.19"}, "notes_on_the_results": {"doubts": ["On this path the group's Sn atom doesn't bond to the site that has lost its H. So the path's reaction energy, and any reverse barrier, are those of a form that lies well above the lowest product.", "DFT gives the path's end an imaginary vibration, of 205i cm⁻¹, so it may be no true minimum."]}, "run_times": ["relaxations with the learned potential PET-MAD and D3(BJ) (163 atoms): 59 s on 8 vCPUs (AMD EPYC).", "search for the step's paths with the learned potential PET-MAD and D3(BJ) (163 atoms): 4,547 s on 16 vCPUs (Intel Xeon).", "r²SCAN+rVV10 relaxation in VASP, with the learned potential PET-MAD choosing the steps, 3 runs (161 to 163 atoms): 733 to 1,975 s each on 32 vCPUs (AMD EPYC).", "r²SCAN+rVV10 single point in VASP, after a rough start in RPBE, 7 runs (161 to 163 atoms): 572 to 5,741 s each on 32 vCPUs (AMD EPYC, Intel Xeon).", "r²SCAN+rVV10 search for saddles and their ends in VASP, with the learned potential PET-MAD choosing the steps (163 atoms): 30,247 s on 32 vCPUs (AMD EPYC).", "r²SCAN+rVV10 relaxation of a molecule in VASP, with the learned potential PET-MAD choosing the steps (2 atoms): 68 s on 8 vCPUs (AMD EPYC).", "r²SCAN+rVV10 single point of a molecule in VASP, after a rough start in RPBE (2 atoms): 96 s on 8 vCPUs (AMD EPYC).", "rev-vdW-DF2 single point of a molecule in VASP, after a rough start in RPBE (2 atoms): 35 s on 8 vCPUs (AMD EPYC).", "RPBE single point of a molecule in VASP, after a rough start in RPBE (2 atoms): 24 s on 8 vCPUs (AMD EPYC).", "HSE06-D3(BJ) single point of a molecule in VASP, after a rough start in RPBE (2 atoms): 22 s on 8 vCPUs (AMD EPYC).", "rev-vdW-DF2 single point in VASP, after a rough start in RPBE, 5 runs (161 to 163 atoms): 467 to 2,201 s each on 16 vCPUs (AMD EPYC).", "RPBE single point in VASP, after a rough start in RPBE, 5 runs (161 to 163 atoms): 235 to 786 s each on 16 vCPUs (AMD EPYC, Intel Xeon).", "HSE06-D3(BJ) single point in VASP, after a rough start in RPBE, 5 runs (161 to 163 atoms): 1,898 to 4,792 s each on 32 vCPUs (AMD EPYC, Intel Xeon).", "r²SCAN+rVV10 force constants by finite differences in VASP, 4 runs (161 to 163 atoms): 7,871 to 16,834 s each on 32 vCPUs (AMD EPYC, Intel Xeon).", "r²SCAN+rVV10 force constants by finite differences in VASP (2 atoms): 402 s on 8 vCPUs (AMD EPYC).", "search for the lowest product with the learned potential PET-MAD and D3(BJ) (163 atoms): 185 s on 16 vCPUs (Intel Xeon)."]}